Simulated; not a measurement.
{"formula": "MnTiO3", "space_group": "R-3", "property": "effective masses", "method": {"name": "r²SCAN+U without spin–orbit coupling or phonons, as the bare bands' conductivity masses, averaged over each edge's carriers at 300 K", "program": "The DFT code and BoltzTraP2 26.3.1"}, "notes": ["A carrier's mass is the harmonic mean over directions.", "The distance to the next band is the least at one k-point, among the states within 0.1 eV of the edge.", "The moments are held in their order, which a real crystal may have lost at 300 K. Another order, even of nearly the same energy, can halve or double a heavy mass.", "These masses can depend strongly on the U, and with the same U two codes differed by a quarter in one of our tests. Real carriers in such a crystal may hop as small polarons, which are left out.", "Coordinates of k are in the reciprocal axes of the conventional cell.", "The remaining notes are on the crystal's structure and ground state.", "In our tests on oxides of divalent Mn or Ni, the gap in r²SCAN with a U was mostly too narrow, by up to 1.8 eV.", "r²SCAN+U can choose the wrong magnetic order, or give one to a crystal that really has none."], "caution": "Some of these results are doubtful; see the notes after them.", "structure": {"cell": {"a": 5.143, "c": 14.29}, "sites": [["Mn", "6c", 0, 0, 0.1408], ["Ti", "6c", 0, 0, 0.3525], ["O", "18f", 0.015, 0.3775, 0.9227]], "relaxed_in": "r²SCAN+U (U = 1.7 eV on Mn and 1.4 eV on Ti)", "starting_structure": "a measured one from the Crystallography Open Database"}, "values": {"electron_mass_mₑ": 4.5, "electron_masses_by_direction_mₑ": {"in the ab plane": 3.6, "along c": 9.7}, "electron_density_of_states_mass_mₑ": 14, "effective_density_of_conduction_states_at_300_K_per_cm3": 1.4e+21, "conduction_bottom_at": "near k = (0.09, 0.39, 0.54)", "distance_to_the_next_conduction_band_of_its_spin_eV": 0.03, "hole_mass_mₑ": 6.3, "hole_masses_by_direction_mₑ": {"in the ab plane": 9.2, "along c": 3.9}, "hole_density_of_states_mass_mₑ": 16, "effective_density_of_valence_states_at_300_K_per_cm3": 1.6e+21, "valence_top_at": "near k = (0.43, −0.03, 0.73)", "distance_to_the_next_valence_band_of_its_spin_eV": 0.11}, "ground_state": {"method": "r²SCAN+U", "program": "dft", "energy_above_hull_meV_per_atom": 0, "magnetic_order": "antiferromagnetic"}, "notes_on_the_results": {"on_the_method": {"known_error": "We have no test on magnets or on bands as narrow as its electrons' and holes', whose masses depend strongly on the functional and the U, and whose real carriers often hop as small polarons."}}, "run_times": {"this_property": ["r²SCAN+U single point with band energies, 5 runs (10 atoms, 7×7×7 k-mesh, spin-polarised): from 18 s (bands at 78 k-points) to 32 s (bands at 320 k-points) on 16 vCPUs, summing to 2.2 min.", "r²SCAN+U single point with band energies (10 atoms, 7×7×7 k-mesh, bands at 2 k-points, spin-polarised): 65 s on 4 vCPUs (Intel Xeon).", "BoltzTraP2, band interpolation and Boltzmann transport (10 atoms, 10 bands, 588 irreducible k-points): 11 s on 4 vCPUs (Intel Xeon).", "Together these used 40 vCPU-minutes."]}}